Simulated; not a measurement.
{"formula": "ScPd6Au", "space_group": "P4/mmm", "property": "orbital make-up of the electronic states", "method": {"name": "r²SCAN, with Löwdin's projections of the states", "program": "our DFT code", "known_error": "In our tests on 61 crystals, our DFT code and VASP agreed within 0.05 eV on a centre and 1 point on a share nine times in ten, but another choice of orbitals often changes a share by 10 to 60% of itself, and typically moves a centre by 0.1 eV, or by 0.3 for an early metal's d and 0.7 for a metal's p."}, "notes": ["Our DFT code projects the states on free atoms' orbitals, made orthogonal by Löwdin's method, and our own script averages over energy, so counts and shares are approximate.", "A shell's centre is the mean energy of the middle 80% of its filled states, over all its element's atoms, and its marks are the means around their 10% and 90% points. Its count includes its share of the bonds, so a formally empty shell has one too.", "Energies are from the Fermi level, and states are counted down to −12 eV, or −17 for Sc 3d. A shell may have gaps between its marks, so its centre is a mean and needn't be a level. Weight in a distant band can pull a mark far out, and the centre too.", "Densities of states are of both spins, and are converged to about 5%, except beside narrow peaks and in dips. Those at the Fermi level are averaged over about 0.1 eV, so beside a steep edge they take in its tail.", "The rest of the states lies in shells that aren't named, such as most elements' outer s, or in no orbital, as between the atoms. Most metals' empty p shells aren't projected on, so their neighbours' counts and shares take in part of that weight.", "The d shell of Sc is wide enough to take in part of the neighbours' states, so its weight in the filled states and at the Fermi level can be too high.", "These states are calculated without spin–orbit coupling, which would split Au 5d."], "values": {"filled_shells": {"Sc 3d": {"electrons_per_atom": 1.7, "centre_eV": -2.53, "lower_mark_eV": -4.5, "upper_mark_eV": -0.5}, "Pd 4d": {"electrons_per_atom": 9.3, "centre_eV": -2.46, "lower_mark_eV": -4.5, "upper_mark_eV": -0.7}, "Au 5d": {"electrons_per_atom": 9.7, "centre_eV": -4.1, "lower_mark_eV": -5.3, "upper_mark_eV": -1.4}}, "states_at_the_fermi_level_per_eV_per_atom": 0.86, "mean_states_per_eV_per_atom_in_ranges_from_the_fermi_level": {"−1.5 to 0 eV": 1.56, "−0.3 to 0 eV": 1.22, "0 to 0.3 eV": 0.52, "0 to 1.5 eV": 0.3}, "shares_at_the_fermi_level_percent": {"Pd 4d": 78, "Sc 3d": 5, "Au 5d": 3, "the rest": 14}, "states_at_the_fermi_level_per_eV_per_atom_of_its_element": {"Sc 3d": 0.34, "Pd 4d": 0.89, "Au 5d": 0.22}}, "structure": {"cell": {"a": 5.554, "c": 4.052}, "sites": [["Sc", "1a", 0, 0, 0], ["Pd", "2f", 0, 0.5, 0], ["Pd", "4k", 0.2487, 0.2487, 0.5], ["Au", "1c", 0.5, 0.5, 0]], "relaxed_in": "r²SCAN", "starting_structure": "a calculated one from the Alexandria database"}, "ground_state": {"method": "r²SCAN", "program": "our DFT code", "energy_above_hull_meV_per_atom": 18, "magnetic_order": "none"}, "notes_on_the_results": {"notes": ["Within 1.5 eV of the Fermi level the density of states, per eV and atom and averaged over about 0.1 eV, is highest (2.38) at −1.45 eV. Within 1.5 eV of the Fermi level it is lowest (0.16) at +1.40 eV."]}, "run_times": {"this_property": ["Our DFT code, r²SCAN single point with density of states (8 atoms, 441 k-points, 2,304-point k-mesh for the density of states): 17 s on 16 vCPUs (AMD EPYC)."]}}